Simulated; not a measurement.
{"series": "on AlN(10-10), with one NH₂ on each top Al and one H on each top N: first AlL₃ binds at N–H and loses L as HL; and in this step the grafted group loses L as HL to another N–H", "what_changes": "the ligand L", "about": "These values are gathered from the members' own records, and the series may have further members that aren't given here. A pair of members is compared in the methods that have both. The methods disagree on it if two put it in opposite orders, each by more than any stated margin, and it's otherwise too close to tell if one is within that margin. Signs are counted likewise. A percentage is null where the mean size is within the margin. Agreement between methods doesn't show that they're right.", "quantities": [{"quantity": "the barrier from the lowest earlier minimum on the surface to the saddle, in eV", "methods_and_checks": ["Plane-wave PAW DFT on slabs in the DFT code, with no zero-point terms. A learned potential proposed the structures, r²SCAN+rVV10 converged them, and any other method is a single point on those. This sort of step missed our check against measurements. Against 4 measured apparent activation energies, of silanes with silica's OH and of water with Al–CH₃, with zero-point terms added, r²SCAN+rVV10 was off by 0.27 eV on average (31% of their mean size), and too low in 2. On the same structures the error was 0.26 eV (30%) in HSE06-D3(BJ), 0.28 eV (33%) in rev-vdW-DF2, 0.48 eV (56%) in RPBE. Of 5 differences over 0.3 eV between those cases, r²SCAN+rVV10 had the right sign in 3, and was off by 0.45 eV (55%) on average. One reference was measured in supercritical CO₂, and one is our slope through two measured rates. No barrier of a metal precursor, or on a nitride, was checked. As a rough test of energies, one molecule's ligand exchanges in r²SCAN+rVV10 released this share of a whole cycle's measured heat, which includes the film's condensation: 72% for Al₂O₃. RPBE has no dispersion term, so can put a state that dispersion binds, as it does a large adsorbed molecule, far too high. The methods' agreement is therefore also counted without it."], "members": [{"member": "Cl", "note": "Its own record lists a doubt. Its step draws two distant sites together, and its energies may be far lower at a closer pair. Its largest rise ends at a product far above its lowest. Its saddle is very loose, or another motion's.", "r²SCAN+rVV10": 1.95, "HSE06-D3(BJ)": 1.96, "rev-vdW-DF2": 1.78, "RPBE": 1.7, "ωB97M-V": 1.96}, {"member": "Et", "note": "Its own record lists a doubt. Its path starts with a bond already parted, so its barrier may be only a later part's.", "r²SCAN+rVV10": 1.35, "HSE06-D3(BJ)": 1.44, "rev-vdW-DF2": 1.29, "RPBE": 1.33, "ωB97M-V": 1.54}, {"member": "Me", "note": "Its own record lists a doubt. Its path starts with a bond already parted, so its barrier may be only a later part's.", "r²SCAN+rVV10": 1.55, "HSE06-D3(BJ)": 1.63, "rev-vdW-DF2": 1.49, "RPBE": 1.51, "ωB97M-V": 1.71}], "agreement": {"margin": 0.03, "all methods but RPBE": {"on_each_member's_sign": {"agree": 3, "disagree": 0}, "on_each_pair's_order": {"agree": 3, "disagree": 0}}, "all methods": {"on_each_member's_sign": {"agree": 3, "disagree": 0}, "on_each_pair's_order": {"agree": 3, "disagree": 0}}, "HSE06-D3(BJ) against r²SCAN+rVV10": {"on_each_member's_sign": {"agree": 3, "disagree": 0}, "on_each_pair's_order": {"agree": 3, "disagree": 0}, "mean_difference": 0.06, "mean_absolute_difference_as_percent_of_the_mean_size": 3.7, "mean_absolute_difference_in_changes_between_members_as_percent_of_their_mean_size": 13.3}, "rev-vdW-DF2 against r²SCAN+rVV10": {"on_each_member's_sign": {"agree": 3, "disagree": 0}, "on_each_pair's_order": {"agree": 3, "disagree": 0}, "mean_difference": -0.0967, "mean_absolute_difference_as_percent_of_the_mean_size": 6.0, "mean_absolute_difference_in_changes_between_members_as_percent_of_their_mean_size": 18.3}, "ωB97M-V against r²SCAN+rVV10": {"on_each_member's_sign": {"agree": 3, "disagree": 0}, "on_each_pair's_order": {"agree": 3, "disagree": 0}, "mean_difference": 0.12, "mean_absolute_difference_as_percent_of_the_mean_size": 7.4, "mean_absolute_difference_in_changes_between_members_as_percent_of_their_mean_size": 30.0}, "RPBE against r²SCAN+rVV10": {"on_each_member's_sign": {"agree": 3, "disagree": 0}, "on_each_pair's_order": {"agree": 3, "disagree": 0}, "mean_difference": -0.103, "mean_absolute_difference_as_percent_of_the_mean_size": 6.4, "mean_absolute_difference_in_changes_between_members_as_percent_of_their_mean_size": 38.3}}}, {"quantity": "the largest rise on the whole way from the reactants to the products, any desorption included, in eV", "methods_and_checks": ["Plane-wave PAW DFT on slabs in the DFT code, with no zero-point terms. A learned potential proposed the structures, r²SCAN+rVV10 converged them, and any other method is a single point on those. This sort of step missed our check against measurements. Against 4 measured apparent activation energies, of silanes with silica's OH and of water with Al–CH₃, with zero-point terms added, r²SCAN+rVV10 was off by 0.27 eV on average (31% of their mean size), and too low in 2. On the same structures the error was 0.26 eV (30%) in HSE06-D3(BJ), 0.28 eV (33%) in rev-vdW-DF2, 0.48 eV (56%) in RPBE. Of 5 differences over 0.3 eV between those cases, r²SCAN+rVV10 had the right sign in 3, and was off by 0.45 eV (55%) on average. One reference was measured in supercritical CO₂, and one is our slope through two measured rates. No barrier of a metal precursor, or on a nitride, was checked. As a rough test of energies, one molecule's ligand exchanges in r²SCAN+rVV10 released this share of a whole cycle's measured heat, which includes the film's condensation: 72% for Al₂O₃. RPBE has no dispersion term, so can put a state that dispersion binds, as it does a large adsorbed molecule, far too high. The methods' agreement is therefore also counted without it."], "members": [{"member": "Cl", "note": "Its own record lists a doubt. Its step draws two distant sites together, and its energies may be far lower at a closer pair. Its largest rise ends at a product far above its lowest.", "r²SCAN+rVV10": 3.19, "HSE06-D3(BJ)": 3.25, "rev-vdW-DF2": 2.89, "RPBE": 2.25, "ωB97M-V": 3.19}, {"member": "Et", "note": "Its own record lists a doubt. Its path starts with a bond already parted, so its barrier may be only a later part's.", "r²SCAN+rVV10": 1.35, "HSE06-D3(BJ)": 1.44, "rev-vdW-DF2": 1.29, "RPBE": 1.33, "ωB97M-V": 1.54}, {"member": "Me", "note": "Its own record lists a doubt. Its path starts with a bond already parted, so its barrier may be only a later part's.", "r²SCAN+rVV10": 1.55, "HSE06-D3(BJ)": 1.63, "rev-vdW-DF2": 1.49, "RPBE": 1.51, "ωB97M-V": 1.71}], "agreement": {"margin": 0.03, "all methods but RPBE": {"on_each_member's_sign": {"agree": 3, "disagree": 0}, "on_each_pair's_order": {"agree": 3, "disagree": 0}}, "all methods": {"on_each_member's_sign": {"agree": 3, "disagree": 0}, "on_each_pair's_order": {"agree": 3, "disagree": 0}}, "HSE06-D3(BJ) against r²SCAN+rVV10": {"on_each_member's_sign": {"agree": 3, "disagree": 0}, "on_each_pair's_order": {"agree": 3, "disagree": 0}, "mean_difference": 0.0767, "mean_absolute_difference_as_percent_of_the_mean_size": 3.8, "mean_absolute_difference_in_changes_between_members_as_percent_of_their_mean_size": 1.6}, "rev-vdW-DF2 against r²SCAN+rVV10": {"on_each_member's_sign": {"agree": 3, "disagree": 0}, "on_each_pair's_order": {"agree": 3, "disagree": 0}, "mean_difference": -0.14, "mean_absolute_difference_as_percent_of_the_mean_size": 6.9, "mean_absolute_difference_in_changes_between_members_as_percent_of_their_mean_size": 13.0}, "ωB97M-V against r²SCAN+rVV10": {"on_each_member's_sign": {"agree": 3, "disagree": 0}, "on_each_pair's_order": {"agree": 3, "disagree": 0}, "mean_difference": 0.117, "mean_absolute_difference_as_percent_of_the_mean_size": 5.7, "mean_absolute_difference_in_changes_between_members_as_percent_of_their_mean_size": 10.3}, "RPBE against r²SCAN+rVV10": {"on_each_member's_sign": {"agree": 3, "disagree": 0}, "on_each_pair's_order": {"agree": 3, "disagree": 0}, "mean_difference": -0.333, "mean_absolute_difference_as_percent_of_the_mean_size": 16.4, "mean_absolute_difference_in_changes_between_members_as_percent_of_their_mean_size": 50.0}}}, {"quantity": "the reaction energy, in eV", "methods_and_checks": ["Plane-wave PAW DFT on slabs in the DFT code, with no zero-point terms. A learned potential proposed the structures, r²SCAN+rVV10 converged them, and any other method is a single point on those. This sort of step missed our check against measurements. Against 4 measured apparent activation energies, of silanes with silica's OH and of water with Al–CH₃, with zero-point terms added, r²SCAN+rVV10 was off by 0.27 eV on average (31% of their mean size), and too low in 2. On the same structures the error was 0.26 eV (30%) in HSE06-D3(BJ), 0.28 eV (33%) in rev-vdW-DF2, 0.48 eV (56%) in RPBE. Of 5 differences over 0.3 eV between those cases, r²SCAN+rVV10 had the right sign in 3, and was off by 0.45 eV (55%) on average. One reference was measured in supercritical CO₂, and one is our slope through two measured rates. No barrier of a metal precursor, or on a nitride, was checked. As a rough test of energies, one molecule's ligand exchanges in r²SCAN+rVV10 released this share of a whole cycle's measured heat, which includes the film's condensation: 72% for Al₂O₃. RPBE has no dispersion term, so can put a state that dispersion binds, as it does a large adsorbed molecule, far too high. The methods' agreement is therefore also counted without it."], "members": [{"member": "Cl", "note": "Its own record lists a doubt. Its step draws two distant sites together, and its energies may be far lower at a closer pair. Its largest rise ends at a product far above its lowest.", "r²SCAN+rVV10": 2.69, "HSE06-D3(BJ)": 2.72, "rev-vdW-DF2": 2.42, "RPBE": 1.83, "ωB97M-V": 2.67}, {"member": "Et", "note": "Its own record lists a doubt. Its path starts with a bond already parted, so its barrier may be only a later part's.", "r²SCAN+rVV10": 0.18, "HSE06-D3(BJ)": 0.21, "rev-vdW-DF2": 0.02, "RPBE": -0.74, "ωB97M-V": 0.23}, {"member": "Me", "note": "Its own record lists a doubt. Its path starts with a bond already parted, so its barrier may be only a later part's.", "r²SCAN+rVV10": 0.33, "HSE06-D3(BJ)": 0.36, "rev-vdW-DF2": 0.16, "RPBE": -0.44, "ωB97M-V": 0.37}], "agreement": {"margin": 0.03, "all methods but RPBE": {"on_each_member's_sign": {"agree": 2, "disagree": 0, "too_close_to_tell": 1}, "on_each_pair's_order": {"agree": 3, "disagree": 0}}, "all methods": {"on_each_member's_sign": {"agree": 1, "disagree": 2}, "on_each_pair's_order": {"agree": 3, "disagree": 0}}, "HSE06-D3(BJ) against r²SCAN+rVV10": {"on_each_member's_sign": {"agree": 3, "disagree": 0}, "on_each_pair's_order": {"agree": 3, "disagree": 0}, "mean_difference": 0.03, "mean_absolute_difference_as_percent_of_the_mean_size": 2.8, "mean_absolute_difference_in_changes_between_members_as_percent_of_their_mean_size": 0.0}, "rev-vdW-DF2 against r²SCAN+rVV10": {"on_each_member's_sign": {"agree": 2, "disagree": 0, "too_close_to_tell": 1}, "on_each_pair's_order": {"agree": 3, "disagree": 0}, "mean_difference": -0.2, "mean_absolute_difference_as_percent_of_the_mean_size": 18.8, "mean_absolute_difference_in_changes_between_members_as_percent_of_their_mean_size": 4.4}, "ωB97M-V against r²SCAN+rVV10": {"on_each_member's_sign": {"agree": 3, "disagree": 0}, "on_each_pair's_order": {"agree": 3, "disagree": 0}, "mean_difference": 0.0233, "mean_absolute_difference_as_percent_of_the_mean_size": 3.4, "mean_absolute_difference_in_changes_between_members_as_percent_of_their_mean_size": 2.8}, "RPBE against r²SCAN+rVV10": {"on_each_member's_sign": {"agree": 1, "disagree": 2}, "on_each_pair's_order": {"agree": 3, "disagree": 0}, "mean_difference": -0.85, "mean_absolute_difference_as_percent_of_the_mean_size": 79.7, "mean_absolute_difference_in_changes_between_members_as_percent_of_their_mean_size": 6.0}}}]}